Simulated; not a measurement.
{"formula": "(H3O)TcO4", "space_group": "P1", "property": "relaxed structure and formation energy", "method": {"name": "r²SCAN+rVV10", "program": "dft", "known_error": "On molecular and organic crystals with hydrogen in our tests, none with a Hubbard U, it put 14 formation energies 0.1 eV per atom below their measured enthalpies, and made volumes 5% too small, on average. Its competing phases and elements may have used any of our builds. Put on one zero, their energies agreed within 0.13 meV per atom in nine of ten, but about one magnetic run in fifty ended in another state."}, "notes": ["A learned potential took the relaxation's first steps, and DFT finished it. No distortion of lower symmetry was looked for, except any that an order of spins or orbitals brings, so the crystal may be unstable against one.", "The hull is built from a list of measured and predicted phases of these elements, in the same method. Most of those were relaxed by a learned potential and then loosely by DFT, which in a few left the potential's cell as it was.", "In our tests the cohesive energies of 22 transition metals missed by 0.4 eV per atom on average, and a compound carries its elements' errors in proportion.", "The density takes Tc's mass number as 98.", "The formation energy leaves out zero-point energy, which matters with so much hydrogen.", "The cohesive energy is relative to free atoms, and not to free molecules.", "A label such as Tc1 counts that element's sites, in the structure's order.", "The formation energy is relative to hcp Tc, O₂ molecules and H₂ molecules.", "Our list of phases has no other structure of this formula, so none was compared.", "Technetium has no stable isotope, so this crystal is radioactive.", "In a crystal of molecules, the gap in r²SCAN+rVV10 was typically 35 to 45% narrower than by G₀W₀ in our tests."], "values": {"formation_energy_eV_per_atom": -1.245, "energy_above_hull_meV_per_atom": 0, "cohesive_energy_eV_per_atom": 4.35, "band_gap_eV": 3.59, "gap_is_direct": false, "least_direct_gap_eV": 3.65, "density_g_per_cm3": 3.04, "volume_Å3_per_atom": 10.98, "magnetic_order": "none", "dimensions_of_bonding": 0, "is_polar": true, "nearest_neighbours_Å": {"O–H": 1.01, "Tc–O": 1.68}, "neighbours": {"Tc1 and Tc2": "4 O at 1.68 to 1.73 Å [TcO₄ tetrahedron]", "O1, O2, O3, O4, O5 and O9": "1 H at 1.55 to 1.60 Å (bonded to another atom) and 1 Tc at 1.72 to 1.73 Å", "O6 and O7": "3 H at 1.01 Å", "O8 and O10": "1 Tc at 1.68 to 1.69 Å", "H1, H2, H3, H4, H5 and H6": "1 O at 1.01 Å, facing 1 O at 1.55 to 1.60 Å (O–H···O 168 to 175°)"}, "lowest_mixture_of_other_formulas": [{"formula": "Tc2O7·2H2O", "space_group": "P2_1/m", "share_of_atoms": 0.833, "formation_energy_eV_per_atom": -1.279, "structure_is_by_analogy": true}, {"formula": "H2O", "space_group": "R-3", "share_of_atoms": 0.167, "formation_energy_eV_per_atom": -1.067, "structure_is_from": "the Materials Project"}], "energy_above_that_mixture_meV_per_atom": -2}, "structure": {"cell": {"a": 5.746, "b": 6.048, "c": 6.914, "alpha": 64.68, "beta": 66.99, "gamma": 87.67}, "sites": [["Tc", "1a", 0, 0, 0], ["Tc", "1a", 0.2491, 0.7383, 0.5135], ["O", "1a", 0.0215, 0.1133, 0.1841], ["O", "1a", 0.2148, 0.6208, 0.3374], ["O", "1a", 0.2983, 0.9516, 0.8413], ["O", "1a", 0.3691, 0.5313, 0.7008], ["O", "1a", 0.4521, 0.0177, 0.343], ["O", "1a", 0.4851, 0.4637, 0.0441], ["O", "1a", 0.7198, 0.2251, 0.513], ["O", "1a", 0.799, 0.7301, 0.1592], ["O", "1a", 0.8856, 0.2126, 0.8102], ["O", "1a", 0.9598, 0.7864, 0.671], ["H", "1a", 0.383, 0.5449, 0.1447], ["H", "1a", 0.4304, 0.4931, 0.9142], ["H", "1a", 0.4642, 0.2818, 0.1505], ["H", "1a", 0.5515, 0.1124, 0.6262], ["H", "1a", 0.808, 0.2277, 0.6133], ["H", "1a", 0.8269, 0.166, 0.3951]], "relaxed_in": "r²SCAN+rVV10", "before_relaxation": {"source": "a guess, made by putting other elements into another crystal's structure, and relaxing or resizing it with learned potentials", "space_group": "P1", "cell": {"a": 6.142, "b": 6.173, "c": 6.991, "alpha": 65.25, "beta": 65.36, "gamma": 88.96}, "sites": [["Tc", "1a", 0, 0, 0], ["Tc", "1a", 0.2633, 0.7387, 0.5034], ["O", "1a", 0.0058, 0.1111, 0.1872], ["O", "1a", 0.2371, 0.6165, 0.331], ["O", "1a", 0.2903, 0.9672, 0.8379], ["O", "1a", 0.365, 0.5441, 0.6961], ["O", "1a", 0.4595, 0.0178, 0.3246], ["O", "1a", 0.4653, 0.4517, 0.0442], ["O", "1a", 0.7225, 0.1974, 0.5381], ["O", "1a", 0.8136, 0.7258, 0.1624], ["O", "1a", 0.8951, 0.1972, 0.8105], ["O", "1a", 0.9862, 0.782, 0.6611], ["H", "1a", 0.3727, 0.5277, 0.1521], ["H", "1a", 0.4114, 0.4831, 0.919], ["H", "1a", 0.4533, 0.2735, 0.1442], ["H", "1a", 0.5493, 0.1023, 0.6464], ["H", "1a", 0.8064, 0.1904, 0.6388], ["H", "1a", 0.818, 0.1456, 0.4136]]}}, "notes_on_the_results": {"notes": ["The strongest bonds, judged by their lengths, form separate TcO₄ and H₃O groups, and the shortest contact between those is O–H at 1.55 Å. Between atoms other than H it is O–O at 2.55 Å.", "No moments survive from a start with parallel spins.", "The band gap is indirect, from the zone-boundary point k = (0, 0, 0.5) to Γ. The least direct gap lies at a point near k = (0.01, −0.02, 0.43). Here k is in the reciprocal axes of the conventional cell."]}, "run_times": {"relaxation_and_ground_state": ["The learned potential PET-MAD, first guess at the structure, which DFT may not use (18 atoms): 9 s on 4 vCPUs (AMD EPYC).", "r²SCAN+rVV10 single point (18 atoms, 4×4×4 k-mesh, spin-polarised): 19 s on 16 vCPUs (Intel Xeon).", "r²SCAN+rVV10 relaxation, 2 runs (18 atoms): 22 s (210 k-points, 2 steps) and 32 s (4×4×4 k-mesh, 9 steps) on 16 vCPUs (Intel Xeon).", "r²SCAN+rVV10 single point with band energies, 3 runs (18 atoms, 4×4×4 k-mesh): from 10 s (bands at 14 k-points) to 15 s (bands at 197 k-points) on 16 vCPUs (Intel Xeon), summing to 36 s.", "Together these used 30 vCPU-minutes."]}}